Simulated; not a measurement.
{"formula": "Fe2Co5AlB2", "space_group": "P4/mbm", "property": "magnetic ground state among collinear orders", "method": {"name": "r²SCAN", "program": "dft", "known_error": "On metals of V to Ni other than oxides and halides in our tests, it told rightly whether a magnet has a net moment or is an antiferromagnet in 82 of 96, made strong magnets' net moments 14% too large on average, and gave moments to 13 of 22 that have no magnetic order. Its competing phases and elements may have used any of our builds. Put on one zero, their energies agreed within 0.13 meV per atom in nine of ten, but about one magnetic run in fifty ended in another state."}, "notes": ["The moments are spins alone, and a site's is that within a sphere whose radius is about 0.4 of its atom's shortest bond.", "A label such as Co1 counts that element's sites, in the structure's order.", "The polarisation is averaged over about 0.1 eV.", "Moments that are too large can reverse the polarisation's sign, as they do in iron.", "r²SCAN puts the magnetic metals Cr, Fe and Co too low in energy beside many of their compounds, so one that has been made can seem unstable, most of all where that element is among its competing phases.", "In our tests r²SCAN made most magnetic metals' net moments too large, a few by over half. A weak moment can be several times too large, and even a large one may not be real."], "caution": "Some of these results are doubtful; see the notes after them.", "values": {"magnetic_order": "ferromagnetic", "kind_of_order_is_decided_in_this_method": true, "net_moment_μB_per_formula_unit": 10.48, "magnetisation_T": 1.22, "site_moments_μB": {"Fe": 3.19, "Co1": 1.05, "Co2": 0.99, "Al": -0.06, "B": -0.09}, "spin_polarisation_at_fermi_level_percent": 32, "list_of_orders": [{"order": "parallel spins", "energy_meV_per_magnetic_atom": 0}, {"order": "spins opposed in none of the Fe–Fe pairs at 2.80 Å, all of the Co1–Fe pairs at 4.11 Å and none of the Fe–Fe pairs at 4.22 Å", "energy_meV_per_magnetic_atom": 112}, {"order": "spins opposed in all of the Fe–Fe pairs at 2.80 Å and none at 4.22 Å (no moment on Co)", "energy_meV_per_magnetic_atom": 153}]}, "structure": {"cell": {"a": 8.448, "c": 2.802}, "sites": [["Fe", "4g", 0.1767, 0.6767, 0], ["Co", "2c", 0, 0.5, 0.5], ["Co", "8j", 0.0706, 0.2176, 0.5], ["Al", "2a", 0, 0, 0], ["B", "4g", 0.3759, 0.8759, 0]], "relaxed_in": "r²SCAN", "starting_structure": "a calculated one from the Alexandria database"}, "ground_state": {"method": "r²SCAN", "program": "dft", "energy_above_hull_meV_per_atom": 83}, "notes_on_the_results": {"notes": ["By their coarse meshes of k-points, the list's energies can be several meV off.", "This is the lowest state found from 21 collinear starts. The list's distances and energies, per Fe or Co atom, are from rougher runs with fewer k-points, on the structure relaxed from parallel spins. With the two compared states relaxed and with the full k-points, the best other state lies 110 meV per Fe or Co atom higher. The list leaves out further states, from +121 up."]}}